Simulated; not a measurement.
{"formula": "Sr4Au3Bi", "space_group": "I4/mmm", "property": "orbital make-up of the electronic states", "method": {"name": "r²SCAN, with Löwdin's projections of the states", "program": "our DFT code", "known_error": "In our tests on 61 crystals, our DFT code and VASP agreed within 0.05 eV on a centre and 1 point on a share nine times in ten, but another choice of orbitals often changes a share by 10 to 60% of itself, and typically moves a centre by 0.1 eV, or by 0.3 for an early metal's d and 0.7 for a metal's p."}, "notes": ["Our DFT code projects the states on free atoms' orbitals, made orthogonal by Löwdin's method, and our own script averages over energy, so counts and shares are approximate.", "A shell's centre is the mean energy of the middle 80% of its filled states, over all its element's atoms, and its marks are the means around their 10% and 90% points. Its count includes its share of the bonds, so a formally empty shell has one too.", "Energies are from the Fermi level, and states are counted down to −12 eV, or −17 for Bi 6s and Bi 6p. A shell may have gaps between its marks, so its centre is a mean and needn't be a level. Weight in a distant band can pull a mark far out, and the centre too.", "Densities of states are of both spins, and are converged to about 5%, except beside narrow peaks and in dips. Those at the Fermi level are averaged over about 0.1 eV, so beside a steep edge they take in its tail.", "The rest of the states lies in shells that aren't named, such as most elements' outer s, or in no orbital, as between the atoms. Most metals' empty p shells aren't projected on, so their neighbours' counts and shares take in part of that weight.", "The empty d shell of Sr is projected on for the shares, and not for the counts.", "The d shell of Sr is wide enough to take in part of the neighbours' states, so its weight at the Fermi level can be too high.", "These states are calculated without spin–orbit coupling, which would split Au 5d and Bi 6p."], "structure": {"cell": {"a": 5.538, "c": 15.486}, "sites": [["Sr", "8g", 0, 0.5, 0.129], ["Au", "2a", 0, 0, 0], ["Au", "4e", 0, 0, 0.2452], ["Bi", "2b", 0, 0, 0.5]], "relaxed_in": "r²SCAN", "starting_structure": "a calculated one from the Alexandria database"}, "values": {"filled_shells": {"Au 5d": {"electrons_per_atom": 9.9, "centre_eV": -4.43, "lower_mark_eV": -4.8, "upper_mark_eV": -4.0}, "Bi 6s": {"electrons_per_atom": 1.8, "centre_eV": -10.76, "lower_mark_eV": -10.8, "upper_mark_eV": -9.5}, "Bi 6p": {"electrons_per_atom": 4.7, "centre_eV": -2.0, "lower_mark_eV": -4.0, "upper_mark_eV": -1.1}}, "states_at_the_fermi_level_per_eV_per_atom": 0.53, "mean_states_per_eV_per_atom_in_ranges_from_the_fermi_level": {"−1.5 to 0 eV": 0.3, "−0.3 to 0 eV": 0.46, "0 to 0.3 eV": 0.55, "0 to 1.5 eV": 0.5}, "shares_at_the_fermi_level_percent": {"Sr 4d": 59, "Bi 6p": 7, "Au 5d": 3, "Bi 6s": 1, "the rest": 31}, "states_at_the_fermi_level_per_eV_per_atom_of_its_element": {"Sr 4d": 0.63, "Au 5d": 0.036, "Bi 6s": 0.025, "Bi 6p": 0.28}}, "ground_state": {"method": "r²SCAN", "program": "our DFT code", "energy_above_hull_meV_per_atom": 80, "magnetic_order": "none"}, "notes_on_the_results": {"notes": ["Within 1.5 eV of the Fermi level the density of states, per eV and atom and averaged over about 0.1 eV, is highest (0.62) at +1.40 eV. Within 1.5 eV of the Fermi level it is lowest (0.12) at −0.70 eV."]}, "run_times": {"this_property": ["Our DFT code, r²SCAN single point with density of states, 2 runs (8 atoms, 7×7×7 k-mesh, 13×13×13 k-mesh for the density of states): 24 to 28 s each on 16 vCPUs (AMD EPYC).", "Of these, the runs added for the analysis of the shells (methods run: r²SCAN) used 7.5 vCPU-minutes.", "Of these, the runs added for the analysis of the Fermi level (methods run: r²SCAN) used 6.4 vCPU-minutes.", "A calculation may also rest on runs that weren't added for it."]}}